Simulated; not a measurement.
{"subject": "A step of wet etching: the Hf–O bond of Hf(OH)₃–OAl(OH)₂(H₂O), attacked in water by H₃PO₄, with 3 further water molecules", "context": "The cluster is a free molecule that stands for one site of doped or mixed HfO₂, with no lattice to hold it. A metal starts with at most four neighbours here, fewer than it has in many solids, and so may react far more easily than its film. Its levels include its uptake of water, which is taken to be fast, so they aren't like for like with a nonmetal's. It can take up only the case's own few waters, which it shares with any second metal, so it may still have too few. The etchant is met in hot phosphoric acid. Clusters and etchants are crossed systematically, so this needn't be a workable etch, and one step's rate isn't a film's etch rate.", "cluster_smiles": "[OH][Al]([OH])(<-[OH2])[O:2][Hf:1]([OH])([OH])[OH]", "etchant_smiles": "[OH:3]P(O)(O)=O", "numbered_atoms": "1 is the centre, 2 leaves it, and 3 or an atom like it attacks. Protons on N, O, S and halogens are free to move, so the names are of the starting forms.", "total_charge": 0, "method": {"search": "A learned potential (OrbMol-v2), with a correction for the solvent that we fitted to DFT, searched at random for the complexes, intermediates and saddles, with protons passing directly or by way of the other molecules. It kept only paths on which the named etchant breaks the named bond, though a water may bind the centre too, and which leave the cluster's other bonds whole. So an attack by another of the molecules, on another bond or on a capping group may be faster. It also left out structures with a further bridge to a metal, which can be much lower. Most of that search ran on a quicker network that we taught to copy the potential, which then refined the lowest. A second search tried more of the waters on each metal, and other ways of sharing them and their protons, at the minima and saddles of the likelier paths, and a third did so again at those that then seemed to decide the barrier. DFT converged those that seemed clearly lower, and ωB97M-V chose among them. B3LYP-D4 binds each of a metal's ligands about 10 kJ/mol more weakly than ωB97M-V. That, and its liking for H₃O⁺, were then allowed for in choosing those forms, the paths and the side wells. All structures are closed shells, so no path by way of radicals, or of the solid's own electrons and holes, was searched.", "structures_and_vibrations": "B3LYP-D4 in PySCF, in a C-PCM continuum of water with SMD's radii (but at least 2 Å for metals), then converged the lowest candidates, followed each saddle downhill to both its ends by relaxations in short steps, and gave the vibrations, by differences of its forces. Its basis is def2-SVP on H to F, and def2-TZVP on heavier atoms without the main groups' f functions, with diffuse functions on N, chalcogens and halogens. Every structure, vibration and energy here is from DFT or beyond. ", "energies": "Final energies are single points by PySCF, in the def2-TZVPD basis with density fitting, in SMD's continuum of water at 25 °C, with SMD18's radii for Br and I and at least 2 Å for each metal. Elements past Kr have def2's scalar-relativistic core potentials, and there is no other relativity, no spin–orbit coupling and no counterpoise correction. The second continuum is C-PCM, with 1.2 times the van der Waals radii (1.32 Å for H, and at least 2.4 Å for metals) and no surface tensions. The values in a vacuum are on the same structures. There most ions with two or more negative charges don't bind their last electrons, which only the basis holds in. CCSD(T) is a composite estimate of its basis limit in a vacuum, with ωB97M-V's solvation energy added: Hartree–Fock in quadruple zeta, MP2's correlation extrapolated from triple and quadruple zeta (both by PySCF), and Psi4's DLPNO-CCSD(T) less its local MP2 in triple zeta, with its normal cut-offs, but for a tight one on pairs and looser ones on triples. The bases are jun-cc-pV(n+d)Z for H, B to F and Al to Cl, cc-pwCVnZ for the d block, and aug-cc-pwCVnZ less its highest diffuse shell for the heavier p block, with core potentials from Cu on. The d block's outer cores and the heavier p block's d shells are correlated, and other cores are frozen. On 14 small reactions of ours, the local approximation was 0.014 eV (0.6% of their mean size) from canonical CCSD(T) on average, and at most 0.04 eV (3%), and bound every complex a little too weakly.", "charges_and_bond_orders": "Charges, Wiberg's bond orders (both in intrinsic atomic orbitals) and frontier levels are ωB97M-V's in SMD. Atoms are numbered by their lines in that point's own structure, and angles are in degrees.", "free_energies": "A free energy adds to each method's energy the zero-point and thermal terms of a rigid rotor and harmonic oscillator, with Grimme's free-rotor entropy for soft modes, at 1 mol/L. Each state is the lowest arrangement that was found for it, with no symmetry number or entropy of conformers, so values are for one bond. Changes of conformer and of hydrogen bonds, the moves of protons away from an intermediate's centre or within the reactants' and products' complexes, and a metal's uptake of water are all taken to be fast.", "barriers_and_rates": "The barrier is the largest rise in free energy along the path, from the separate reactants, their complex, or any intermediate that is reached before that rise's top. B3LYP-D4, with estimated thermal terms, judges which minima off the path are so reached. But where such a minimum seemed deep enough to raise the barrier, and its way in lay within about 30 kJ/mol of that top, ωB97M-V at 25 °C settles it for all methods. Every method's barrier is along the path that is lowest by ωB97M-V, which needn't be its own lowest. Rates are Eyring's, with no tunnelling or recrossing. The continuum is that of pure water at 25 °C at every temperature, which is a rough stand-in for a hot or concentrated bath, and its own entropy is counted in the energy. Bringing molecules together costs a gas's entropy here, so a barrier from the separate reactants probably grows too fast with temperature, by roughly 15 kJ/mol in 100 K, and these rates give no reliable activation energy."}, "known_errors": "These calculations missed their check against measurements, in every method. On 31 measured rates of molecules in water, ωB97M-V's barriers are 13 kJ/mol (17%) off on average, which is over a hundredfold in rate. It orders 49 of 53 clearly different pairs of molecules' rates rightly, but its differences are about as far off as the measured ones are large. Against 19 etch rates of Si, Ge and their compounds, each taken as one site's barrier, it's 27 kJ/mol (30%) off, and orders only 16 of 21 clear pairs rightly, so it doesn't predict selectivities. Its 22 activation energies are 30 kJ/mol (51%) too low on average. No molecule tested an oxidation, fluoride's attack on Si, or any bond of Si or Ge but Si–O, and nothing tested HfO₂, ZrO₂, a low-k film or any III–V compound but AlN. For metals, ωB97M-V's barriers are 15 kJ/mol (29%) too low on average for eight exchanges on dissolved Al and Ga. Against nine etch rates of metals' oxides they are 44 (54%) too low, and order only 8 of 14 clear pairs rightly. In our own tests, three new searches in place of the one, with an earlier and less thorough way of following them up, moved 102 barriers by 4 kJ/mol (6%) on average, 13 of them by over 10, and by at most 26. Converging and vibrating the structures again in a triple-zeta basis on every atom moved 21 smaller cases' barriers by 1.2 kJ/mol (1.4%) on average, and by at most 4. The forces leave out the grid's response. Adding it, on a finer grid, moved 34 structures' free energies by 0.3 kJ/mol on average (0.4% of a typical barrier), and by at most 3.", "separate_reactants": {"about": "The zero of every level is the cluster alone at 1 mol/L, and the etchant together with its waters at 1 mol/L, each in the continuum. Its metal has taken up no more water there, so the other levels include any that it then binds.", "cluster": {"centre": "Hf6", "centre's_charge": 1.89, "centre's_neighbours": [{"atoms": "Hf6–O5", "group": "O(Al), which leaves", "length_ang": 1.938, "bond_order": 1.0, "charge": -0.97, "hydrogen_bonds_accepted": 0}, {"atoms": "Hf6–O7", "group": "OH", "length_ang": 2.0, "bond_order": 0.85, "charge": -0.88, "hydrogen_bonds_accepted": 0, "angle_from_the_leaving_atom": 112}, {"atoms": "Hf6–O8", "group": "OH", "length_ang": 2.037, "bond_order": 0.72, "charge": -0.85, "hydrogen_bonds_accepted": 1, "angle_from_the_leaving_atom": 97}, {"atoms": "Hf6–O9", "group": "OH", "length_ang": 1.994, "bond_order": 0.88, "charge": -0.87, "hydrogen_bonds_accepted": 0, "angle_from_the_leaving_atom": 113}], "highest_filled_eV": -10.752, "lowest_empty_eV": 0.445}, "etchant_with_its_waters": {"molecules": "H₃PO₄ + 3 H₂O", "highest_filled_eV": -11.023, "imaginary_modes_counted_as_real_per_cm": ["14i"]}}, "mechanism": "binding first: the metal takes a new group, beside its waters or in place of one, and the bond breaks afterwards", "lowest_path_found": [{"point": "the reactants' complex", "molecules": "AlHfH₁₁O₉ + H₃PO₄ + H₂O", "free_energy_at_25_C_kJ_per_mol": {"ωB97M-V": -91.2, "PBE0-D3(BJ)": -86.5, "r²SCAN-D4": -96.1, "LC-ωPBE-D3(BJ)": -93.9, "ωB97M-V in C-PCM": -112.2}, "energy_without_thermal_terms_by_ωB97M-V_kJ_per_mol": -163.5, "centre": "Hf6", "centre's_charge": 1.75, "centre's_neighbours": [{"atoms": "Hf6–O5", "group": "OH(Al), which leaves", "length_ang": 2.211, "bond_order": 0.4, "charge": -0.85, "hydrogen_bonds_accepted": 0}, {"atoms": "Hf6–O7", "group": "OH₂", "length_ang": 2.276, "bond_order": 0.34, "charge": -0.71, "hydrogen_bonds_accepted": 0, "angle_from_the_leaving_atom": 84}, {"atoms": "Hf6–O8", "group": "OH", "length_ang": 2.064, "bond_order": 0.68, "charge": -0.81, "hydrogen_bonds_accepted": 1, "angle_from_the_leaving_atom": 94}, {"atoms": "Hf6–O9", "group": "OH₂", "length_ang": 2.233, "bond_order": 0.39, "charge": -0.7, "hydrogen_bonds_accepted": 0, "angle_from_the_leaving_atom": 78}, {"atoms": "Hf6–O15", "group": "OH", "length_ang": 1.992, "bond_order": 0.9, "charge": -0.84, "hydrogen_bonds_accepted": 0, "angle_from_the_leaving_atom": 164}, {"atoms": "Hf6–O17", "group": "OH", "length_ang": 2.0, "bond_order": 0.87, "charge": -0.85, "hydrogen_bonds_accepted": 0, "angle_from_the_leaving_atom": 88}]}, {"point": "saddle 1", "what": "Between the two ends of its descents, Hf6–O12 forms.", "unstable_mode_per_cm": "93i", "that_mode_mostly_changes": ["Hf6–O12"], "free_energy_at_25_C_kJ_per_mol": {"ωB97M-V": -67.7, "PBE0-D3(BJ)": -56.4, "r²SCAN-D4": -71.0, "LC-ωPBE-D3(BJ)": -66.0, "ωB97M-V in C-PCM": -86.0}, "energy_without_thermal_terms_by_ωB97M-V_kJ_per_mol": -158.7, "centre": "Hf6", "centre's_charge": 1.79, "centre's_neighbours": [{"atoms": "Hf6–O5", "group": "OH(Al), which leaves", "length_ang": 2.175, "bond_order": 0.46, "charge": -0.87, "hydrogen_bonds_accepted": 0}, {"atoms": "Hf6–O7", "group": "OH₂", "length_ang": 2.291, "bond_order": 0.35, "charge": -0.72, "hydrogen_bonds_accepted": 0, "angle_from_the_leaving_atom": 82}, {"atoms": "Hf6–O8", "group": "OH₂", "length_ang": 2.204, "bond_order": 0.43, "charge": -0.69, "hydrogen_bonds_accepted": 0, "angle_from_the_leaving_atom": 83}, {"atoms": "Hf6–O9", "group": "OH", "length_ang": 1.978, "bond_order": 0.94, "charge": -0.81, "hydrogen_bonds_accepted": 0, "angle_from_the_leaving_atom": 105}, {"atoms": "Hf6–O12", "group": "O(P)", "length_ang": 3.101, "bond_order": 0.08, "charge": -1.05, "hydrogen_bonds_accepted": 1, "angle_from_the_leaving_atom": 78}, {"atoms": "Hf6–O15", "group": "OH₂", "length_ang": 2.251, "bond_order": 0.39, "charge": -0.69, "hydrogen_bonds_accepted": 0, "angle_from_the_leaving_atom": 84}, {"atoms": "Hf6–O17", "group": "OH", "length_ang": 2.0, "bond_order": 0.88, "charge": -0.85, "hydrogen_bonds_accepted": 0, "angle_from_the_leaving_atom": 156}]}, {"point": "intermediate 1", "what": "an intermediate with the bond whole, and a new group other than water on the metal", "molecules": "AlHfH₁₂PO₁₂ + 2 H₂O", "free_energy_at_25_C_kJ_per_mol": {"ωB97M-V": -123.5, "PBE0-D3(BJ)": -111.9, "r²SCAN-D4": -121.2, "LC-ωPBE-D3(BJ)": -123.4, "ωB97M-V in C-PCM": -157.5}, "energy_without_thermal_terms_by_ωB97M-V_kJ_per_mol": -205.6, "centre": "Hf6", "centre's_charge": 1.75, "centre's_neighbours": [{"atoms": "Hf6–O5", "group": "OH(Al), which leaves", "length_ang": 2.153, "bond_order": 0.49, "charge": -0.83, "hydrogen_bonds_accepted": 0}, {"atoms": "Hf6–O7", "group": "OH₂", "length_ang": 2.207, "bond_order": 0.43, "charge": -0.68, "hydrogen_bonds_accepted": 0, "angle_from_the_leaving_atom": 166}, {"atoms": "Hf6–O8", "group": "OH", "length_ang": 1.95, "bond_order": 1.0, "charge": -0.79, "hydrogen_bonds_accepted": 0, "angle_from_the_leaving_atom": 97}, {"atoms": "Hf6–O9", "group": "OH", "length_ang": 2.042, "bond_order": 0.74, "charge": -0.82, "hydrogen_bonds_accepted": 1, "angle_from_the_leaving_atom": 94}, {"atoms": "Hf6–O14", "group": "O(P)", "length_ang": 2.114, "bond_order": 0.52, "charge": -0.96, "hydrogen_bonds_accepted": 0, "angle_from_the_leaving_atom": 88}, {"atoms": "Hf6–O17", "group": "OH₂", "length_ang": 2.245, "bond_order": 0.38, "charge": -0.73, "hydrogen_bonds_accepted": 0, "angle_from_the_leaving_atom": 83}]}, {"point": "saddle 2", "what": "Between the two ends of its descents, Hf6–O5 breaks.", "unstable_mode_per_cm": "100i", "that_mode_mostly_changes": ["O5–Hf6"], "free_energy_at_25_C_kJ_per_mol": {"ωB97M-V": -81.9, "PBE0-D3(BJ)": -72.3, "r²SCAN-D4": -86.8, "LC-ωPBE-D3(BJ)": -82.1, "ωB97M-V in C-PCM": -111.0}, "energy_without_thermal_terms_by_ωB97M-V_kJ_per_mol": -164.1, "centre": "Hf6", "centre's_charge": 1.75, "centre's_neighbours": [{"atoms": "Hf6–O5", "group": "OH(Al), which leaves", "length_ang": 3.052, "bond_order": 0.09, "charge": -0.91, "hydrogen_bonds_accepted": 1}, {"atoms": "Hf6–O1", "group": "OH₂", "length_ang": 2.227, "bond_order": 0.41, "charge": -0.69, "hydrogen_bonds_accepted": 0, "angle_from_the_leaving_atom": 129}, {"atoms": "Hf6–O7", "group": "OH₂", "length_ang": 2.203, "bond_order": 0.43, "charge": -0.7, "hydrogen_bonds_accepted": 0, "angle_from_the_leaving_atom": 69}, {"atoms": "Hf6–O8", "group": "OH", "length_ang": 1.992, "bond_order": 0.92, "charge": -0.83, "hydrogen_bonds_accepted": 0, "angle_from_the_leaving_atom": 149}, {"atoms": "Hf6–O9", "group": "OH", "length_ang": 2.002, "bond_order": 0.85, "charge": -0.86, "hydrogen_bonds_accepted": 0, "angle_from_the_leaving_atom": 75}, {"atoms": "Hf6–O14", "group": "O(P)", "length_ang": 2.122, "bond_order": 0.53, "charge": -0.96, "hydrogen_bonds_accepted": 0, "angle_from_the_leaving_atom": 84}, {"atoms": "Hf6–O17", "group": "OH₂", "length_ang": 2.283, "bond_order": 0.35, "charge": -0.73, "hydrogen_bonds_accepted": 0, "angle_from_the_leaving_atom": 55}]}, {"point": "the products' complex", "molecules": "HfH₁₀PO₉⁺ + AlH₄O₄⁻ + H₂O", "free_energy_at_25_C_kJ_per_mol": {"ωB97M-V": -119.2, "PBE0-D3(BJ)": -114.5, "r²SCAN-D4": -124.2, "LC-ωPBE-D3(BJ)": -122.7, "ωB97M-V in C-PCM": -149.2}, "energy_without_thermal_terms_by_ωB97M-V_kJ_per_mol": -192.8, "centre": "Hf6", "centre's_charge": 1.74, "centre's_neighbours": [{"atoms": "Hf6–O5", "group": "OH(Al), which leaves", "length_ang": 4.198, "bond_order": 0, "charge": -0.91, "hydrogen_bonds_accepted": 1}, {"atoms": "Hf6–O7", "group": "OH", "length_ang": 1.992, "bond_order": 0.88, "charge": -0.85, "hydrogen_bonds_accepted": 0}, {"atoms": "Hf6–O9", "group": "OH", "length_ang": 1.994, "bond_order": 0.88, "charge": -0.85, "hydrogen_bonds_accepted": 0}, {"atoms": "Hf6–O14", "group": "O(P)", "length_ang": 2.08, "bond_order": 0.59, "charge": -0.94, "hydrogen_bonds_accepted": 0}, {"atoms": "Hf6–O15", "group": "OH₂", "length_ang": 2.186, "bond_order": 0.45, "charge": -0.7, "hydrogen_bonds_accepted": 0}, {"atoms": "Hf6–O16", "group": "OH₂", "length_ang": 2.203, "bond_order": 0.43, "charge": -0.7, "hydrogen_bonds_accepted": 0}, {"atoms": "Hf6–O17", "group": "OH₂", "length_ang": 2.254, "bond_order": 0.36, "charge": -0.7, "hydrogen_bonds_accepted": 0}]}], "barrier": {"at_25_C_kJ_per_mol": {"ωB97M-V": 41.7, "PBE0-D3(BJ)": 39.7, "r²SCAN-D4": 34.4, "LC-ωPBE-D3(BJ)": 41.3, "ωB97M-V in C-PCM": 46.5}, "range_over_the_methods_kJ_per_mol": 12.1, "that_range_as_percent_of_ωB97M-V's_barrier": 29, "by_ωB97M-V_it_runs": "from intermediate 1 to saddle 2", "its_parts_by_ωB97M-V_kJ_per_mol": {"energy_in_a_vacuum": 16.6, "the_continuum": 24.8, "zero_point_energy": -2.3, "thermal_enthalpy": -2.1, "minus_T_times_entropy": 4.6}, "the_same_rise_by_the_structures'_B3LYP-D4_kJ_per_mol": 50.6}, "rates": [{"celsius": 25, "barrier_by_ωB97M-V_kJ_per_mol": 41.7, "log10_of_the_rate_per_second_with_1_mol_per_L_of_etchant": {"ωB97M-V": 5.5, "PBE0-D3(BJ)": 5.8, "r²SCAN-D4": 6.8, "LC-ωPBE-D3(BJ)": 5.6, "ωB97M-V in C-PCM": 4.7}}, {"celsius": 80, "barrier_by_ωB97M-V_kJ_per_mol": 42.5, "log10_of_the_rate_per_second_with_1_mol_per_L_of_etchant": {"ωB97M-V": 6.6, "PBE0-D3(BJ)": 6.9, "r²SCAN-D4": 7.7, "LC-ωPBE-D3(BJ)": 6.6, "ωB97M-V in C-PCM": 5.9}}, {"celsius": 160, "barrier_by_ωB97M-V_kJ_per_mol": 43.9, "log10_of_the_rate_per_second_with_1_mol_per_L_of_etchant": {"ωB97M-V": 7.7, "PBE0-D3(BJ)": 7.9, "r²SCAN-D4": 8.5, "LC-ωPBE-D3(BJ)": 7.7, "ωB97M-V in C-PCM": 7.1}}], "other_minima": [{"point": "intermediate 2", "what": "an intermediate with the bond whole, and a new group other than water on the metal", "molecules": "AlHfH₁₂PO₁₂ + 2 H₂O", "free_energy_at_25_C_kJ_per_mol": {"ωB97M-V": -113.3, "PBE0-D3(BJ)": -104.4, "r²SCAN-D4": -115.2, "LC-ωPBE-D3(BJ)": -113.2, "ωB97M-V in C-PCM": -139.0}, "energy_without_thermal_terms_by_ωB97M-V_kJ_per_mol": -203.6, "centre": "Hf6", "centre's_charge": 1.73, "centre's_neighbours": [{"atoms": "Hf6–O5", "group": "O(Al), which leaves", "length_ang": 1.944, "bond_order": 1.02, "charge": -0.94, "hydrogen_bonds_accepted": 0}, {"atoms": "Hf6–O8", "group": "OH₂", "length_ang": 2.205, "bond_order": 0.42, "charge": -0.7, "hydrogen_bonds_accepted": 0, "angle_from_the_leaving_atom": 90}, {"atoms": "Hf6–O9", "group": "OH", "length_ang": 2.004, "bond_order": 0.87, "charge": -0.85, "hydrogen_bonds_accepted": 0, "angle_from_the_leaving_atom": 102}, {"atoms": "Hf6–O12", "group": "O(P)", "length_ang": 2.107, "bond_order": 0.53, "charge": -0.96, "hydrogen_bonds_accepted": 0, "angle_from_the_leaving_atom": 97}, {"atoms": "Hf6–O15", "group": "OH₂", "length_ang": 2.244, "bond_order": 0.38, "charge": -0.69, "hydrogen_bonds_accepted": 0, "angle_from_the_leaving_atom": 85}, {"atoms": "Hf6–O17", "group": "OH₂", "length_ang": 2.269, "bond_order": 0.36, "charge": -0.71, "hydrogen_bonds_accepted": 0, "angle_from_the_leaving_atom": 170}]}, {"point": "intermediate 3", "what": "an intermediate with the bond whole, and a new group other than water on the metal", "molecules": "AlHfH₁₂PO₁₂ + 2 H₂O", "free_energy_at_25_C_kJ_per_mol": {"ωB97M-V": -125.8, "PBE0-D3(BJ)": -109.4, "r²SCAN-D4": -122.5, "LC-ωPBE-D3(BJ)": -122.6, "ωB97M-V in C-PCM": -149.8}, "energy_without_thermal_terms_by_ωB97M-V_kJ_per_mol": -216.3, "centre": "Hf6", "centre's_charge": 1.72, "centre's_neighbours": [{"atoms": "Hf6–O5", "group": "OH(Al), which leaves", "length_ang": 2.179, "bond_order": 0.44, "charge": -0.87, "hydrogen_bonds_accepted": 0}, {"atoms": "Hf6–O7", "group": "OH", "length_ang": 1.966, "bond_order": 0.96, "charge": -0.81, "hydrogen_bonds_accepted": 0, "angle_from_the_leaving_atom": 167}, {"atoms": "Hf6–O8", "group": "OH₂", "length_ang": 2.273, "bond_order": 0.37, "charge": -0.7, "hydrogen_bonds_accepted": 0, "angle_from_the_leaving_atom": 82}, {"atoms": "Hf6–O9", "group": "OH₂", "length_ang": 2.295, "bond_order": 0.36, "charge": -0.69, "hydrogen_bonds_accepted": 0, "angle_from_the_leaving_atom": 82}, {"atoms": "Hf6–O13", "group": "O(P)", "length_ang": 2.174, "bond_order": 0.52, "charge": -1.0, "hydrogen_bonds_accepted": 0, "angle_from_the_leaving_atom": 90}, {"atoms": "Hf6–O14", "group": "O(P)", "length_ang": 2.169, "bond_order": 0.54, "charge": -0.99, "hydrogen_bonds_accepted": 0, "angle_from_the_leaving_atom": 96}, {"atoms": "Hf6–O16", "group": "OH₂", "length_ang": 2.243, "bond_order": 0.4, "charge": -0.7, "hydrogen_bonds_accepted": 0, "angle_from_the_leaving_atom": 85}]}], "ways_into_side_wells": [{"from": "intermediate 1", "to": "intermediate 2", "point": "saddle 3", "what": "Between the two ends of its descents, H25 moves from O5 to O10.", "unstable_mode_per_cm": "472i", "that_mode_mostly_changes": ["O5–H25", "O10–H25"], "free_energy_at_25_C_kJ_per_mol": {"ωB97M-V": -100.3, "PBE0-D3(BJ)": -95.4, "r²SCAN-D4": -107.5, "LC-ωPBE-D3(BJ)": -104.3, "ωB97M-V in C-PCM": -128.7}, "energy_without_thermal_terms_by_ωB97M-V_kJ_per_mol": -177.6, "centre": "Hf6", "centre's_charge": 1.76, "centre's_neighbours": [{"atoms": "Hf6–O5", "group": "O(Al), which leaves", "length_ang": 2.063, "bond_order": 0.65, "charge": -0.96, "hydrogen_bonds_accepted": 1}, {"atoms": "Hf6–O7", "group": "OH₂", "length_ang": 2.212, "bond_order": 0.42, "charge": -0.68, "hydrogen_bonds_accepted": 0, "angle_from_the_leaving_atom": 84}, {"atoms": "Hf6–O8", "group": "OH₂", "length_ang": 2.215, "bond_order": 0.41, "charge": -0.7, "hydrogen_bonds_accepted": 0, "angle_from_the_leaving_atom": 81}, {"atoms": "Hf6–O9", "group": "OH", "length_ang": 1.976, "bond_order": 0.94, "charge": -0.81, "hydrogen_bonds_accepted": 0, "angle_from_the_leaving_atom": 167}, {"atoms": "Hf6–O14", "group": "O(P)", "length_ang": 2.059, "bond_order": 0.67, "charge": -0.93, "hydrogen_bonds_accepted": 0, "angle_from_the_leaving_atom": 87}, {"atoms": "Hf6–O15", "group": "OH₂", "length_ang": 2.194, "bond_order": 0.44, "charge": -0.69, "hydrogen_bonds_accepted": 0, "angle_from_the_leaving_atom": 94}], "other_changing_bonds": [{"atoms": "O5–H25", "length_ang": 1.306, "bond_order": 0.31}, {"atoms": "O10–H25", "length_ang": 1.131, "bond_order": 0.5}], "other_imaginary_modes_counted_as_real_per_cm": ["42i"]}, {"from": "intermediate 1", "to": "intermediate 3", "point": "saddle 4", "what": "Between the two ends of its descents, Hf6–O13 forms.", "unstable_mode_per_cm": "106i", "that_mode_mostly_changes": ["Hf6–O13"], "free_energy_at_25_C_kJ_per_mol": {"ωB97M-V": -77.1, "PBE0-D3(BJ)": -79.0, "r²SCAN-D4": -83.8, "LC-ωPBE-D3(BJ)": -81.0, "ωB97M-V in C-PCM": -82.8}, "energy_without_thermal_terms_by_ωB97M-V_kJ_per_mol": -153.4, "centre": "Hf6", "centre's_charge": 1.84, "centre's_neighbours": [{"atoms": "Hf6–O5", "group": "OH(Al), which leaves", "length_ang": 2.133, "bond_order": 0.52, "charge": -0.85, "hydrogen_bonds_accepted": 0}, {"atoms": "Hf6–O7", "group": "OH", "length_ang": 1.967, "bond_order": 0.96, "charge": -0.82, "hydrogen_bonds_accepted": 0, "angle_from_the_leaving_atom": 94}, {"atoms": "Hf6–O8", "group": "OH₂", "length_ang": 2.205, "bond_order": 0.43, "charge": -0.69, "hydrogen_bonds_accepted": 0, "angle_from_the_leaving_atom": 171}, {"atoms": "Hf6–O9", "group": "OH", "length_ang": 2.022, "bond_order": 0.77, "charge": -0.84, "hydrogen_bonds_accepted": 1, "angle_from_the_leaving_atom": 92}, {"atoms": "Hf6–O13", "group": "O(P)", "length_ang": 3.018, "bond_order": 0.08, "charge": -1.05, "hydrogen_bonds_accepted": 1, "angle_from_the_leaving_atom": 85}, {"atoms": "Hf6–O14", "group": "O(P)", "length_ang": 2.056, "bond_order": 0.66, "charge": -0.96, "hydrogen_bonds_accepted": 0, "angle_from_the_leaving_atom": 93}], "other_imaginary_modes_counted_as_real_per_cm": ["22i"]}], "net_reaction": {"about": "That bond's reaction with the neutral reagent, between separate molecules in the continuum with no explicit water, each at 1 mol/L but for water, which is pure. Against eight measured equilibria, ωB97M-V's net reactions are 28 kJ/mol (109%) too favourable for the four in which HF replaces a borate's OH, and 6 (47%) off on average for the rest.", "smiles": "O=P(O)(O)O + [OH][Al]([OH])(<-[OH2])[O][Hf]([OH])([OH])[OH] >> O=P(O)(O)[O][Hf]([OH])([OH])[OH] + [OH][Al]([OH])([OH])<-[OH2]", "free_energy_at_25_C_kJ_per_mol": {"ωB97M-V": -13.1, "PBE0-D3(BJ)": -10.7, "r²SCAN-D4": -8.2, "LC-ωPBE-D3(BJ)": -14.5, "CCSD(T)": -10.8, "ωB97M-V in C-PCM": 5.0}, "energy_without_thermal_terms_by_ωB97M-V_kJ_per_mol": -6.7}, "other_saddles_or_held_points": {"about": "These are the structures' own B3LYP-D4 energies, with no thermal terms, above the reactants' complex. None is on the paths above.", "list": [{"between": ["intermediate 2", "an intermediate with the bond whole, and a new group other than water on the metal"], "is_a_saddle": true, "energy_kJ_per_mol": 15.0, "changing_bonds_ang": ["O–H 1.22", "O–H 1.21"]}, {"between": ["the reactants' complex", "an intermediate with the bond whole, and a new group other than water on the metal"], "is_a_saddle": true, "energy_kJ_per_mol": 24.6, "changing_bonds_ang": ["Hf–O 2.76"]}, {"between": ["the reactants' complex", "intermediate 2"], "is_a_saddle": true, "energy_kJ_per_mol": 27.7, "changing_bonds_ang": ["Hf–O 3.19"]}, {"between": ["intermediate 1", "an intermediate with the bond whole, and a new group other than water on the metal"], "is_a_saddle": true, "energy_kJ_per_mol": 31.1, "changing_bonds_ang": ["O–H 2.61"]}, {"between": ["the products' complex", "an intermediate with the bond whole, and a new group other than water on the metal"], "is_a_saddle": true, "energy_kJ_per_mol": 31.2, "changing_bonds_ang": ["O–Hf 2.69"]}, {"between": ["the reactants' complex", "an intermediate with the bond whole, and a new group other than water on the metal"], "is_a_saddle": false, "energy_kJ_per_mol": 31.7, "changing_bonds_ang": ["Hf–O 3.79"]}, {"between": ["intermediate 1", "an intermediate with the bond whole, and a new group other than water on the metal"], "is_a_saddle": true, "energy_kJ_per_mol": 40.2, "changing_bonds_ang": ["O–H 1.47", "O–H 1.15", "O–H 1.30", "O–H 1.05"]}, {"between": ["the products' complex", "intermediate 3"], "is_a_saddle": true, "energy_kJ_per_mol": 41.8, "changing_bonds_ang": ["O–Hf 3.27"]}]}, "starts_in_the_search": 9549, "series": ["Hf(OH)₃ bound to a metal through O, in which what changes is the group that leaves", "Hf(OH)₃–OAl(OH)₂(H₂O) with each etchant"], "structures_ang": {"the separate cluster": ["O 2.698 0.356 -1.581", "Al 1.727 -0.053 -0.193", "O 2.852 -0.376 1.098", "O 0.810 -1.656 -0.574", "O 0.384 1.002 0.155", "Hf -1.538 0.841 0.334", "O -2.172 1.316 2.171", "O -1.667 -1.161 -0.019", "O -2.551 1.941 -0.985", "H 2.243 0.613 -2.394", "H 2.494 -0.584 1.971", "H 1.171 -2.514 -0.299", "H -0.192 -1.636 -0.383", "H -1.669 1.182 2.987", "H -2.398 -1.590 -0.488", "H -2.192 2.319 -1.800"], "the reactants' complex": ["O -0.846 1.487 2.385", "Al -1.169 0.045 1.422", "O -1.895 0.618 -0.093", "O -2.161 -1.191 2.161", "O 0.398 -0.671 0.902", "Hf 1.558 -1.012 -0.949", "O -0.248 -0.081 -1.974", "O 2.228 0.936 -1.063", "O 0.258 -2.827 -0.895", "O 0.054 5.160 -0.425", "P 0.018 3.682 -0.313", "O 0.571 3.145 1.057", "O 0.869 3.004 -1.440", "O -1.474 3.177 -0.450", "O 2.225 -1.709 -2.692", "O -1.501 -3.492 0.925", "O 3.053 -1.692 0.192", "H -0.484 1.381 3.276", "H -2.830 0.421 -0.250", "H -2.244 -1.231 3.123", "H -0.049 0.705 -2.508", "H 3.244 -1.488 1.117", "H 3.091 1.166 -0.689", "H 0.904 -1.036 1.645", "H -0.971 0.198 -1.329", "H -0.013 2.495 1.606", "H 1.415 2.132 -1.237", "H 2.001 -2.438 -3.283", "H -2.303 -3.877 0.541", "H -0.436 -3.074 -0.203", "H -1.804 -2.683 1.422", "H -1.637 2.185 -0.336", "H 0.177 -3.437 -1.643"], "saddle 1": ["O 0.902 1.421 -2.470", "Al -1.951 -0.347 -1.055", "O -2.567 -0.755 -2.634", "O -2.476 -1.562 0.127", "O -0.162 -0.495 -0.894", "Hf 1.125 -1.518 0.529", "O -0.576 -1.004 1.975", "O 2.608 -0.046 -0.171", "O 2.171 -2.808 -0.544", "O 1.234 3.723 1.939", "P 0.753 2.472 1.056", "O 0.663 1.226 1.898", "O 1.755 2.388 -0.078", "O -0.663 2.943 0.549", "O -0.421 -3.148 0.400", "O -2.267 1.318 -0.566", "O 2.112 -1.769 2.250", "H 0.165 1.918 -2.857", "H -2.529 -0.084 -3.329", "H -3.413 -1.781 0.224", "H -1.469 -1.086 1.563", "H 1.882 -1.351 3.091", "H 2.341 0.938 -0.143", "H 2.021 -3.733 -0.778", "H -0.379 -0.032 2.092", "H 0.295 0.152 -1.498", "H 2.991 -0.212 -1.048", "H -0.295 -3.815 -0.294", "H -1.338 -2.753 0.267", "H -3.120 1.731 -0.757", "H 0.703 3.871 2.739", "H -1.284 2.248 0.105", "H 1.189 1.950 -1.687"], "intermediate 1": ["O -2.204 1.900 0.058", "Al -1.204 2.372 1.426", "O -1.364 4.003 2.022", "O -1.442 1.268 2.783", "O 0.446 2.173 0.682", "Hf 1.272 0.587 -0.516", "O 1.615 -1.154 -1.828", "O 2.471 1.684 -1.595", "O 2.591 -0.016 0.921", "O -0.379 -3.150 1.216", "P -0.114 -1.740 1.643", "O 1.258 -1.625 2.439", "O -1.244 -1.269 2.631", "O -0.033 -0.736 0.488", "O -1.684 -1.334 -2.700", "O -0.016 -3.189 -1.469", "O -0.575 0.910 -1.751", "H -3.088 1.539 0.203", "H -1.239 4.733 1.401", "H -1.216 1.586 3.668", "H 1.041 -1.976 -1.730", "H -1.304 1.282 -1.163", "H 3.098 2.152 -2.153", "H 3.530 0.214 0.961", "H 1.825 -1.041 -2.768", "H 1.912 -1.015 1.953", "H -1.319 -0.243 2.722", "H -1.630 -1.453 -3.660", "H -1.162 -2.077 -2.317", "H 0.199 -4.072 -1.806", "H -0.163 -3.281 -0.488", "H -0.957 0.083 -2.160", "H 1.077 2.881 0.888"], "saddle 2": ["O -1.994 0.520 2.358", "Al 0.987 -0.866 -2.707", "O 0.850 -1.299 -4.396", "O 1.948 0.600 -2.422", "O -0.654 -0.655 -2.077", "Hf -1.131 -0.948 0.924", "O 0.059 -2.630 0.145", "O -1.214 -2.110 2.539", "O -2.820 -1.578 0.054", "O 0.578 2.474 0.518", "P 1.489 1.341 0.897", "O 2.674 1.142 -0.100", "O 2.190 1.735 2.273", "O 0.757 0.009 1.090", "O 1.731 -2.113 -1.684", "O -1.390 3.061 2.288", "O -1.547 0.939 -0.292", "H -2.012 0.285 3.299", "H 1.657 -1.511 -4.883", "H 2.379 0.922 -1.091", "H -2.055 3.614 1.849", "H -1.258 0.551 -1.173", "H -1.680 -2.007 3.379", "H -3.222 -1.208 -0.744", "H -1.812 1.515 2.313", "H 1.737 1.400 -2.924", "H 2.787 1.060 2.640", "H 0.417 -3.248 0.801", "H 2.648 -2.004 -1.398", "H -0.894 1.652 -0.087", "H 0.792 -2.454 -0.564", "H -0.637 2.994 1.649", "H -1.361 -1.182 -2.474"], "the products' complex": ["O 2.168 -1.299 -0.253", "Al 3.117 0.192 0.019", "O 4.798 -0.259 -0.140", "O 2.615 0.775 1.613", "O 2.612 1.451 -1.129", "Hf -1.512 0.675 -1.022", "O -2.088 0.709 -2.928", "O -3.871 -1.617 1.603", "O -2.631 2.203 -0.399", "O 0.570 0.004 2.899", "P -0.434 -0.846 2.034", "O 0.373 -2.079 1.456", "O -1.548 -1.344 2.895", "O -0.875 0.026 0.849", "O 0.165 2.068 -1.184", "O -3.018 -0.908 -0.737", "O 0.049 -0.792 -1.722", "H 0.289 -0.797 -2.661", "H 5.469 0.435 -0.085", "H 2.834 1.688 1.846", "H -3.727 -1.011 -1.390", "H 0.882 -1.004 -1.197", "H -3.046 -1.513 2.153", "H -2.580 2.665 0.449", "H -2.109 0.085 -3.664", "H 1.112 -1.816 0.812", "H 2.651 -2.060 -0.607", "H 1.405 0.336 2.383", "H -4.503 -0.975 1.961", "H 0.072 2.965 -0.829", "H 1.172 1.814 -1.174", "H -3.382 -1.179 0.175", "H 2.971 1.409 -2.026"], "intermediate 2": ["O 1.763 2.231 2.971", "Al -1.226 -0.687 -2.255", "O -0.704 1.026 -2.483", "O -1.960 -2.577 0.914", "O 0.174 -1.416 -1.506", "Hf 1.378 -0.796 -0.113", "O -2.545 -0.757 -1.042", "O 0.600 -2.329 1.268", "O 3.063 -1.790 -0.550", "O -0.857 2.481 2.167", "P -1.009 1.625 0.955", "O 0.006 0.491 0.835", "O -0.897 2.528 -0.345", "O -2.452 0.970 0.925", "O 1.771 0.921 -1.502", "O -1.840 -1.406 -3.724", "O 2.656 0.271 1.429", "H 1.788 2.007 3.914", "H -0.992 1.492 -3.280", "H -2.481 -2.311 1.687", "H -3.450 -0.841 -1.376", "H 2.338 1.008 2.034", "H -0.410 -2.443 1.198", "H 3.942 -1.771 -0.151", "H -0.866 1.994 -1.206", "H 3.612 0.172 1.538", "H 0.827 -2.275 2.210", "H 2.070 1.761 -1.118", "H 0.927 1.112 -2.009", "H -2.208 -1.934 0.198", "H -1.270 -1.413 -4.504", "H -2.553 0.302 0.165", "H 0.804 2.354 2.756"], "intermediate 3": ["O 0.950 -0.356 2.852", "Al -0.436 -1.014 1.973", "O -0.817 -2.690 2.230", "O -1.882 0.002 2.168", "O 0.014 -0.627 0.276", "Hf 0.564 1.257 -0.669", "O 0.923 3.137 -1.121", "O 1.805 1.489 1.220", "O -0.865 2.108 0.912", "O 2.304 -1.541 -2.757", "P 2.236 0.047 -2.632", "O 3.142 0.616 -3.665", "O 2.528 0.461 -1.155", "O 0.734 0.476 -2.685", "O -3.421 0.228 -0.038", "O -1.503 1.205 -1.538", "O 0.356 -2.768 -1.364", "H 0.873 -0.174 3.799", "H -0.091 -3.318 2.343", "H -0.451 2.739 1.521", "H -3.709 -0.644 -0.350", "H 0.926 4.071 -0.890", "H 2.745 1.336 1.032", "H 0.098 -1.405 -0.329", "H 1.612 -2.026 -2.231", "H -2.261 0.827 -0.984", "H -2.943 0.059 0.816", "H 1.551 0.825 1.945", "H -2.305 0.087 3.033", "H -1.336 1.431 1.482", "H 0.588 -3.581 -0.886", "H -1.521 0.746 -2.392", "H -0.408 -3.004 -1.916"], "saddle 3": ["O -1.059 -2.231 1.369", "Al -1.674 -1.736 -0.240", "O -3.270 -0.960 -0.161", "O -1.694 -3.033 -1.409", "O -0.621 -0.368 -0.596", "Hf -0.334 1.412 0.405", "O -0.451 0.139 2.210", "O -2.540 1.471 0.221", "O -0.374 2.956 1.639", "O 1.609 -0.797 -1.457", "P 2.575 0.070 -0.595", "O 3.612 0.787 -1.399", "O 3.291 -0.895 0.437", "O 1.685 1.046 0.231", "O -0.172 2.594 -1.437", "O 1.658 -2.611 1.589", "O 2.128 2.747 -2.639", "H -1.539 -2.886 1.896", "H -4.006 -1.377 0.307", "H 2.658 -1.547 0.882", "H -0.926 -3.619 -1.445", "H -0.722 -0.826 2.060", "H -2.984 0.555 0.104", "H -0.612 3.489 2.404", "H 0.540 -0.670 -1.111", "H 1.844 -3.509 1.276", "H -0.862 0.463 3.026", "H -3.071 2.003 0.834", "H 0.716 2.640 -1.936", "H -0.887 2.590 -2.094", "H 0.681 -2.491 1.470", "H 2.736 2.062 -2.256", "H 2.065 2.533 -3.583"], "saddle 4": ["O -3.216 1.290 -1.860", "Al -2.287 0.303 -0.787", "O -3.039 -0.376 0.643", "O -1.540 -1.128 -1.657", "O -0.838 1.224 -0.274", "Hf 1.114 0.639 0.358", "O 1.642 2.450 0.914", "O 3.031 -0.272 0.957", "O 1.753 0.424 -1.549", "O -1.590 -2.177 1.898", "P -0.053 -2.066 1.493", "O 0.701 -3.071 2.316", "O 0.107 -2.181 -0.023", "O 0.376 -0.585 1.836", "O 3.260 -2.328 2.504", "O -1.136 3.851 -0.462", "O 0.072 -0.296 -3.521", "H -4.088 0.990 -2.150", "H -3.965 -0.653 0.592", "H -0.898 -1.635 -1.029", "H -0.980 -0.855 -2.457", "H 1.550 2.798 1.814", "H 3.847 -0.146 0.449", "H 2.554 -0.087 -1.740", "H -2.183 -1.503 1.432", "H -0.945 2.221 -0.325", "H 2.319 -2.665 2.507", "H 3.151 -1.071 1.578", "H 3.443 -2.064 3.419", "H -0.570 4.305 0.183", "H -2.039 4.127 -0.237", "H 0.726 0.050 -2.853", "H -0.278 0.489 -3.971"]}, "run_times": ["search by a learned potential (OrbMol-v2) plus a model of solvation (33 atoms): 1,046 s on 32 vCPUs (AMD EPYC).", "convergence of saddles, with the descents to their ends, by B3LYP-D4 in C-PCM water, in PySCF, 23 runs (33 atoms): 499 to 2,783 s each on 16 vCPUs (AMD EPYC, Intel Xeon).", "relaxation of the lowest candidates by B3LYP-D4 in C-PCM water, in PySCF, 13 runs (33 atoms): 89 to 1,803 s each on 16 vCPUs (AMD EPYC, Intel Xeon).", "search by a learned potential (OrbMol-v2) plus a model of solvation, 6 runs (14 to 33 atoms): 138 to 2,951 s each on 16 vCPUs (AMD EPYC, Intel Xeon).", "vibrations by B3LYP-D4 in C-PCM water, in PySCF, 12 runs (33 atoms): 1,421 to 2,872 s each on 32 vCPUs (AMD EPYC, Intel Xeon).", "def2-TZVPD single points in PySCF, in four functionals in SMD water, and in ωB97M-V also in C-PCM and a vacuum, 25 runs (33 atoms): 1,221 to 3,411 s each on 8 vCPUs (AMD EPYC, Intel Xeon).", "relaxation of the lowest candidates by B3LYP-D4 in C-PCM water, in PySCF, 2 runs (14 to 16 atoms): 258 to 334 s each on 8 vCPUs (AMD EPYC, Intel Xeon).", "vibrations by B3LYP-D4 in C-PCM water, in PySCF, 4 runs (14 to 17 atoms): 200 to 276 s each on 16 vCPUs (AMD EPYC, Intel Xeon).", "relaxation of the lowest candidates by B3LYP-D4 in C-PCM water, in PySCF, 4 runs (8 to 17 atoms): 66 to 276 s each on 4 vCPUs (AMD EPYC, Intel Xeon).", "def2-TZVPD single points in PySCF, in four functionals in SMD water, and in ωB97M-V also in C-PCM and a vacuum, 6 runs (8 to 17 atoms): 113 to 595 s each on 4 vCPUs (AMD EPYC, Intel Xeon).", "search by a learned potential (OrbMol-v2) plus a model of solvation, 2 runs (8 to 10 atoms): 161 to 229 s each on 4 vCPUs (AMD EPYC).", "vibrations by B3LYP-D4 in C-PCM water, in PySCF, 2 runs (8 to 10 atoms): 79 to 184 s each on 4 vCPUs (AMD EPYC)."]}